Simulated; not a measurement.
{"material": "amorphous B₀.₉Si₀.₁O₁.₁₃N₀.₂₈ on GaAs", "family": "amorphous insulators on silicon, germanium and other cubic channels", "design": {"channel": "GaAs", "host": "B", "guest": "Si", "share": 0.1, "nitrogen": 0.2}, "what": "one periodic stack of amorphous B₀.₉Si₀.₁O₁.₁₃N₀.₂₈ and GaAs(001), with two interfaces", "formula": "Ga48As40B64N22O89Si7", "method": "A stack is periodic, with two abrupt interfaces on GaAs(001), and has no native oxide, interlayer, hydrogen or fixed charge. Both of the channel's faces end in Ga. The insulator has just enough extra anions to take the electrons of the faces' cut bonds. The insulator was melted and quenched between the faces by the learned potential PET-MAD, with every mass set to 25 u, under restraints that keep the channel whole, its back bonds free of anions, the anions apart and the film unpolarised. Then r²SCAN relaxed it for up to about eight steps at one k-point, with the channel's inner planes held, and lined up the two sides by the potentials at their atoms. The insulator's edges are medians over 6 cells of the glass alone, which PET-MAD quenched and r²SCAN relaxed. They are from PBE0 with 1/ε∞ of exact exchange, in one snapshot of PET-MAD's zero-point and 300 K vibrations. The channel's edges are HSE06's at r²SCAN's lattice, with the valence edge raised as spin–orbit coupling raises r²SCAN's. The code is our DFT code, but for the channel's lattice and spin–orbit shift and the glass's ε∞, which are VASP's.", "check_against_measurements": {"summary": "This method failed its check, against internal photoemission from one group on 12 channels and photoemission from seven groups on silicon. Between channels, a change in the insulator's conduction edge over the channel's valence edge was 0.68 eV off (root mean square), where 0.5 was allowed and predicting no change gives 0.70. A change of insulator was 0.69 eV off for electrons, against 0.64, and 0.87 for holes, against 0.92. Without silica, both were about twice as far off as predicting no change. Against internal photoemission, the conduction edges of insulators other than silica lay 0.5 eV too low on silicon, on average, and 0.5 eV too high on germanium. Barriers for holes were 0.7 eV too high on average, and Al₂O₃'s and HfO₂'s on silicon 0.9 to 2.3 eV too high. Nine of the alloy channels weren't compared, SiGe among them. The channel's gap, which the barrier for electrons subtracts, is unchecked, as are the density, the permittivity and the bonds.", "properties": {}}, "caveats": ["The potential feels no long-range field, and it sets where the ions near the interface end up, and so the interface's dipole. Melting eight pairs again in r²SCAN moved their mean barriers by up to 0.7 eV, and the standard errors leave that out.", "A stack has a gap if r²SCAN gives it over 0.3 eV at its one k-point. The others are averaged in, and the mean is unsound if they are the majority.", "By our own rule, a cell is partly crystallised if its cations' strongest Bragg peak is over half a perfect crystal's. Glassy ones have 0.15 to 0.4 of it, and some lie between.", "The hybrid's gaps of these glasses can miss those of real films by about 2 eV either way. Silica's is 9.9 eV against a measured 8.9 (Afanas'ev and Stesmans, 2000)."], "this_stack": {"electron_barrier_ev": 4.091, "hole_barrier_ev": 3.146, "r2scan_gap_at_one_k_point_ev": 0.638}, "mean_of_all_stacks": {"electron_barrier_ev": 4.217, "hole_barrier_ev": 3.019, "percent_with_a_gap": 50.0}, "partly_crystallised": false, "strongest_bragg_peak_of_the_cations": 0.166, "mean_atom_of_the_channel_faces": {"bonds_to_insulator_anions": 1.875, "bonds_to_insulator_cations": 0.062, "bonds_along_the_face": 0.0, "share_with_under_four_bonds": 0.125}, "largest_force_left_ev_angstrom": 0.112, "quench_ps": 13.8, "structure_from_learned_potential": {"lattice_angstrom": [[11.336, 0.0, 0.0], [0.0, 11.336, 0.0], [0.0, 0.0, 35.805]], "sites_fractional": [["Ga", 0.9887, 0.9522, 0.4065], ["Ga", 0.2607, 0.2615, 0.3885], ["Ga", 0.974, 0.4865, 0.3843], ["Ga", 0.2986, 0.7934, 0.3968], ["Ga", 0.5085, 0.0182, 0.3907], ["Ga", 0.7219, 0.2064, 0.4069], ["Ga", 0.4782, 0.4787, 0.3925], ["Ga", 0.7488, 0.7938, 0.4021], ["As", 0.1252, 0.379, 0.3523], ["As", 0.3774, 0.1309, 0.3517], ["As", 0.1338, 0.8781, 0.3587], ["As", 0.3762, 0.6303, 0.357], ["As", 0.629, 0.3623, 0.3607], ["As", 0.8792, 0.1135, 0.3658], ["As", 0.6317, 0.8849, 0.3527], ["As", 0.8587, 0.6377, 0.3569], ["Ga", 0.9945, 0.241, 0.3186], ["Ga", 0.2473, 0.0011, 0.316], ["Ga", 0.0024, 0.7506, 0.3182], ["Ga", 0.2528, 0.5077, 0.3154], ["Ga", 0.5074, 0.2556, 0.3157], ["Ga", 0.7618, 0.0068, 0.3172], ["Ga", 0.5048, 0.751, 0.3165], ["Ga", 0.7462, 0.4969, 0.3182], ["As", 0.125, 0.125, 0.277], ["As", 0.375, 0.375, 0.277], ["As", 0.125, 0.625, 0.277], ["As", 0.375, 0.875, 0.277], ["As", 0.625, 0.125, 0.277], ["As", 0.875, 0.375, 0.277], ["As", 0.625, 0.625, 0.277], ["As", 0.875, 0.875, 0.277], ["Ga", 0.0, 0.0, 0.2375], ["Ga", 0.25, 0.25, 0.2375], ["Ga", 0.0, 0.5, 0.2375], ["Ga", 0.25, 0.75, 0.2375], ["Ga", 0.5, 0.0, 0.2375], ["Ga", 0.75, 0.25, 0.2375], ["Ga", 0.5, 0.5, 0.2375], ["Ga", 0.75, 0.75, 0.2375], ["As", 0.125, 0.375, 0.1979], ["As", 0.375, 0.125, 0.1979], ["As", 0.125, 0.875, 0.1979], ["As", 0.375, 0.625, 0.1979], ["As", 0.625, 0.375, 0.1979], ["As", 0.875, 0.125, 0.1979], ["As", 0.625, 0.875, 0.1979], ["As", 0.875, 0.625, 0.1979], ["Ga", 0.0, 0.25, 0.1583], ["Ga", 0.25, 0.0, 0.1583], ["Ga", 0.0, 0.75, 0.1583], ["Ga", 0.25, 0.5, 0.1583], ["Ga", 0.5, 0.25, 0.1583], ["Ga", 0.75, 0.0, 0.1583], ["Ga", 0.5, 0.75, 0.1583], ["Ga", 0.75, 0.5, 0.1583], ["As", 0.125, 0.125, 0.1187], ["As", 0.375, 0.375, 0.1187], ["As", 0.125, 0.625, 0.1187], ["As", 0.375, 0.875, 0.1187], ["As", 0.625, 0.125, 0.1187], ["As", 0.875, 0.375, 0.1187], ["As", 0.625, 0.625, 0.1187], ["As", 0.875, 0.875, 0.1187], ["Ga", 0.9952, 0.0028, 0.0795], ["Ga", 0.2486, 0.2551, 0.0802], ["Ga", 0.9951, 0.5062, 0.0802], ["Ga", 0.2482, 0.7518, 0.0798], ["Ga", 0.498, 0.0043, 0.079], ["Ga", 0.7558, 0.2433, 0.0815], ["Ga", 0.502, 0.4978, 0.0802], ["Ga", 0.7473, 0.7535, 0.0784], ["As", 0.1228, 0.3854, 0.0398], ["As", 0.3852, 0.1477, 0.0425], ["As", 0.1188, 0.8777, 0.0412], ["As", 0.3756, 0.6249, 0.0409], ["As", 0.6332, 0.3689, 0.0459], ["As", 0.8681, 0.1182, 0.037], ["As", 0.62, 0.876, 0.0386], ["As", 0.8832, 0.6363, 0.0384], ["Ga", 0.9626, 0.2864, 0.0097], ["Ga", 0.2436, 0.0245, 0.0129], ["Ga", 0.0258, 0.7426, 0.9964], ["Ga", 0.2424, 0.5189, 0.0011], ["Ga", 0.54, 0.2398, 0.9994], ["Ga", 0.7225, 0.0064, 0.9949], ["Ga", 0.4633, 0.7796, 0.003], ["Ga", 0.7522, 0.4989, 0.0091], ["N", 0.4177, 0.7866, 0.9523], ["B", 0.4911, 0.7416, 0.9239], ["B", 0.4422, 0.8958, 0.7358], ["O", 0.0198, 0.6569, 0.4538], ["O", 0.3195, 0.6609, 0.79], ["O", 0.5743, 0.5628, 0.7702], ["N", 0.0871, 0.9662, 0.4557], ["O", 0.9266, 0.9394, 0.6651], ["B", 0.5205, 0.8368, 0.4303], ["B", 0.9322, 0.4743, 0.5087], ["B", 0.8621, 0.3364, 0.6613], ["O", 0.8065, 0.7795, 0.9103], ["N", 0.3942, 0.8721, 0.7741], ["O", 0.2124, 0.0864, 0.848], ["Si", 0.2572, 0.2777, 0.642], ["N", 0.6399, 0.6087, 0.4924], ["O", 0.8284, 0.9127, 0.7224], ["N", 0.1962, 0.632, 0.6409], ["O", 0.5325, 0.5523, 0.4334], ["B", 0.9148, 0.7163, 0.4453], ["Si", 0.377, 0.3511, 0.9413], ["O", 0.1305, 0.5848, 0.5783], ["O", 0.3691, 0.4544, 0.5542], ["O", 0.2292, 0.1358, 0.6411], ["O", 0.4493, 0.475, 0.717], ["N", 0.3437, 0.2039, 0.9292], ["B", 0.4033, 0.2393, 0.8951], ["N", 0.952, 0.4125, 0.6773], ["B", 0.2727, 0.142, 0.8195], ["B", 0.1798, 0.0149, 0.5538], ["O", 0.133, 0.3491, 0.6396], ["B", 0.7236, 0.6785, 0.7021], ["O", 0.0367, 0.7677, 0.6801], ["B", 0.1522, 0.6096, 0.9376], ["O", 0.5229, 0.6024, 0.8309], ["O", 0.0685, 0.4393, 0.8737], ["B", 0.5645, 0.0872, 0.7344], ["O", 0.813, 0.6532, 0.4554], ["B", 0.0309, 0.8787, 0.6657], ["N", 0.4031, 0.6882, 0.6563], ["O", 0.6587, 0.6935, 0.8707], ["B", 0.6638, 0.85, 0.6604], ["B", 0.8264, 0.5911, 0.5558], ["O", 0.7284, 0.2815, 0.8004], ["B", 0.8816, 0.1358, 0.7567], ["O", 0.3386, 0.0744, 0.7945], ["O", 0.9983, 0.122, 0.7495], ["Si", 0.2647, 0.4374, 0.4515], ["N", 0.7951, 0.7006, 0.7342], ["B", 0.6943, 0.7477, 0.9034], ["N", 0.9409, 0.8125, 0.7711], ["O", 0.9073, 0.4409, 0.832], ["B", 0.6139, 0.6654, 0.5776], ["O", 0.4435, 0.8026, 0.7122], ["B", 0.0223, 0.4194, 0.8388], ["B", 0.01, 0.4623, 0.9061], ["B", 0.1183, 0.0323, 0.4894], ["B", 0.3567, 0.7615, 0.7822], ["O", 0.8993, 0.4016, 0.4177], ["O", 0.2452, 0.6415, 0.916], ["O", 0.205, 0.1034, 0.9702], ["O", 0.813, 0.1996, 0.7329], ["O", 0.282, 0.6077, 0.853], ["O", 0.5661, 0.6585, 0.6123], ["O", 0.7183, 0.9555, 0.6667], ["N", 0.4498, 0.6754, 0.8916], ["B", 0.5491, 0.6689, 0.5135], ["O", 0.6223, 0.7979, 0.4386], ["B", 0.5435, 0.6077, 0.4653], ["O", 0.9237, 0.5796, 0.5785], ["N", 0.5094, 0.3582, 0.9631], ["O", 0.3465, 0.3885, 0.4163], ["O", 0.4602, 0.6748, 0.4866], ["O", 0.3352, 0.9863, 0.9324], ["Si", 0.1392, 0.6662, 0.6836], ["B", 0.51, 0.7273, 0.6375], ["O", 0.7511, 0.3033, 0.671], ["Si", 0.5871, 0.4977, 0.7301], ["B", 0.1963, 0.2028, 0.5244], ["O", 0.8648, 0.3874, 0.9806], ["B", 0.8533, 0.8335, 0.9425], ["O", 0.7122, 0.3689, 0.935], ["O", 0.5943, 0.32, 0.849], ["O", 0.3219, 0.9115, 0.836], ["O", 0.3537, 0.9155, 0.9958], ["B", 0.8284, 0.5189, 0.8168], ["B", 0.1493, 0.8896, 0.6107], ["O", 0.1112, 0.8947, 0.8003], ["B", 0.2166, 0.3639, 0.8121], ["O", 0.5551, 0.8383, 0.6454], ["O", 0.9588, 0.7875, 0.9539], ["O", 0.8327, 0.0875, 0.789], ["O", 0.6468, 0.5276, 0.9715], ["N", 0.1301, 0.94, 0.6474], ["B", 0.0289, 0.5469, 0.5622], ["B", 0.7641, 0.6063, 0.4879], ["O", 0.6411, 0.1144, 0.8399], ["O", 0.1921, 0.1666, 0.4236], ["B", 0.9309, 0.729, 0.8026], ["O", 0.9936, 0.7584, 0.8352], ["N", 0.1455, 0.1554, 0.4902], ["B", 0.8287, 0.3861, 0.9424], ["O", 0.648, 0.3712, 0.7335], ["N", 0.9009, 0.5063, 0.7388], ["O", 0.1336, 0.8938, 0.8644], ["O", 0.6468, 0.5845, 0.7003], ["O", 0.2771, 0.4323, 0.9599], ["B", 0.8525, 0.6025, 0.7556], ["N", 0.8952, 0.8236, 0.4251], ["O", 0.097, 0.372, 0.8129], ["O", 0.0846, 0.9392, 0.7367], ["O", 0.6049, 0.0928, 0.7704], ["B", 0.1471, 0.8679, 0.4513], ["O", 0.0318, 0.476, 0.5313], ["N", 0.863, 0.6258, 0.7973], ["B", 0.3545, 0.959, 0.8023], ["B", 0.1599, 0.059, 0.6605], ["B", 0.2221, 0.9656, 0.8511], ["O", 0.0824, 0.5585, 0.706], ["Si", 0.7035, 0.1405, 0.7995], ["B", 0.1644, 0.2204, 0.4557], ["O", 0.7853, 0.2641, 0.4505], ["O", 0.162, 0.3417, 0.4575], ["O", 0.2553, 0.7177, 0.7067], ["O", 0.7987, 0.9251, 0.9593], ["O", 0.6088, 0.7649, 0.9297], ["N", 0.4232, 0.8891, 0.4179], ["O", 0.7276, 0.7525, 0.672], ["B", 0.318, 0.4038, 0.5238], ["B", 0.1382, 0.66, 0.446], ["O", 0.5417, 0.705, 0.5494], ["O", 0.2013, 0.1327, 0.5555], ["O", 0.4851, 0.0003, 0.7253], ["B", 0.6047, 0.5531, 0.8069], ["O", 0.2857, 0.462, 0.8051], ["B", 0.9751, 0.4928, 0.708], ["O", 0.1322, 0.9664, 0.5218], ["O", 0.9191, 0.3879, 0.4834], ["O", 0.7269, 0.6316, 0.5726], ["B", 0.8537, 0.8092, 0.7411], ["B", 0.3648, 0.8986, 0.957], ["O", 0.2086, 0.9489, 0.5838], ["B", 0.6186, 0.4207, 0.9554], ["B", 0.8659, 0.3519, 0.4505], ["B", 0.0654, 0.0537, 0.726], ["O", 0.3658, 0.521, 0.6155], ["O", 0.1149, 0.0984, 0.6946], ["N", 0.841, 0.5616, 0.517], ["B", 0.2921, 0.0983, 0.9438], ["N", 0.7052, 0.4848, 0.82], ["O", 0.599, 0.1639, 0.7076], ["Si", 0.7046, 0.2609, 0.7112], ["N", 0.2029, 0.7685, 0.4422], ["O", 0.1984, 0.5579, 0.44], ["O", 0.9097, 0.3995, 0.9148], ["B", 0.568, 0.2021, 0.8536], ["O", 0.2464, 0.3096, 0.5274], ["N", 0.333, 0.32, 0.6797], ["B", 0.8241, 0.9314, 0.6845], ["O", 0.4037, 0.3629, 0.8954], ["O", 0.4665, 0.1691, 0.8713], ["O", 0.3409, 0.4525, 0.4893], ["O", 0.1545, 0.6445, 0.9761], ["B", 0.1389, 0.6666, 0.6065], ["O", 0.6046, 0.1061, 0.4194], ["B", 0.0748, 0.8461, 0.8341], ["B", 0.0427, 0.8848, 0.7686], ["B", 0.3643, 0.7379, 0.6912], ["B", 0.3217, 0.6076, 0.6369], ["B", 0.2998, 0.5713, 0.8181], ["B", 0.3913, 0.3966, 0.6976], ["B", 0.3254, 0.6405, 0.8872], ["B", 0.5451, 0.6555, 0.8646], ["O", 0.0541, 0.5438, 0.9302], ["B", 0.019, 0.3538, 0.6481], ["O", 0.9265, 0.2886, 0.6316], ["O", 0.1019, 0.7802, 0.6014], ["O", 0.275, 0.2595, 0.8141], ["O", 0.3252, 0.3182, 0.6036], ["B", 0.6778, 0.36, 0.8241], ["O", 0.6271, 0.1226, 0.9804], ["B", 0.3491, 0.429, 0.5912]]}, "structure_after_r2scan": {"lattice_angstrom": [[11.336, 0.0, 0.0], [0.0, 11.336, 0.0], [0.0, 0.0, 35.805]], "sites_fractional": [["Ga", 0.9836, 0.9537, 0.4037], ["Ga", 0.2532, 0.2603, 0.3874], ["Ga", 0.9702, 0.491, 0.3851], ["Ga", 0.2918, 0.7924, 0.3957], ["Ga", 0.5019, 0.0158, 0.3885], ["Ga", 0.7119, 0.2083, 0.4048], ["Ga", 0.4717, 0.4766, 0.3905], ["Ga", 0.7402, 0.7906, 0.4019], ["As", 0.1207, 0.3823, 0.3523], ["As", 0.3718, 0.131, 0.3509], ["As", 0.1307, 0.8779, 0.3572], ["As", 0.3698, 0.6294, 0.3561], ["As", 0.6239, 0.3616, 0.3594], ["As", 0.8737, 0.113, 0.3653], ["As", 0.6265, 0.8817, 0.3518], ["As", 0.8528, 0.6369, 0.3556], ["Ga", 0.9923, 0.2403, 0.3191], ["Ga", 0.2454, 0.9997, 0.3153], ["Ga", 1.0, 0.7486, 0.318], ["Ga", 0.2503, 0.5054, 0.315], ["Ga", 0.5043, 0.2534, 0.3153], ["Ga", 0.7595, 0.0052, 0.3171], ["Ga", 0.5011, 0.7477, 0.3163], ["Ga", 0.7438, 0.4944, 0.3177], ["As", 0.125, 0.125, 0.277], ["As", 0.375, 0.375, 0.277], ["As", 0.125, 0.625, 0.277], ["As", 0.375, 0.875, 0.277], ["As", 0.625, 0.125, 0.277], ["As", 0.875, 0.375, 0.277], ["As", 0.625, 0.625, 0.277], ["As", 0.875, 0.875, 0.277], ["Ga", 0.0, 0.0, 0.2375], ["Ga", 0.25, 0.25, 0.2375], ["Ga", 0.0, 0.5, 0.2375], ["Ga", 0.25, 0.75, 0.2375], ["Ga", 0.5, 0.0, 0.2375], ["Ga", 0.75, 0.25, 0.2375], ["Ga", 0.5, 0.5, 0.2375], ["Ga", 0.75, 0.75, 0.2375], ["As", 0.125, 0.375, 0.1979], ["As", 0.375, 0.125, 0.1979], ["As", 0.125, 0.875, 0.1979], ["As", 0.375, 0.625, 0.1979], ["As", 0.625, 0.375, 0.1979], ["As", 0.875, 0.125, 0.1979], ["As", 0.625, 0.875, 0.1979], ["As", 0.875, 0.625, 0.1979], ["Ga", 0.0, 0.25, 0.1583], ["Ga", 0.25, 0.0, 0.1583], ["Ga", 0.0, 0.75, 0.1583], ["Ga", 0.25, 0.5, 0.1583], ["Ga", 0.5, 0.25, 0.1583], ["Ga", 0.75, 0.0, 0.1583], ["Ga", 0.5, 0.75, 0.1583], ["Ga", 0.75, 0.5, 0.1583], ["As", 0.125, 0.125, 0.1187], ["As", 0.375, 0.375, 0.1187], ["As", 0.125, 0.625, 0.1187], ["As", 0.375, 0.875, 0.1187], ["As", 0.625, 0.125, 0.1187], ["As", 0.875, 0.375, 0.1187], ["As", 0.625, 0.625, 0.1187], ["As", 0.875, 0.875, 0.1187], ["Ga", 0.9979, 0.9996, 0.079], ["Ga", 0.2502, 0.2535, 0.0797], ["Ga", 0.997, 0.5041, 0.0795], ["Ga", 0.2506, 0.7487, 0.0792], ["Ga", 0.5, 0.0019, 0.0785], ["Ga", 0.7573, 0.2418, 0.0811], ["Ga", 0.5033, 0.4963, 0.0797], ["Ga", 0.7495, 0.7514, 0.0779], ["As", 0.1251, 0.3826, 0.0387], ["As", 0.3872, 0.145, 0.0414], ["As", 0.1217, 0.8729, 0.0402], ["As", 0.3771, 0.6206, 0.0393], ["As", 0.6326, 0.365, 0.0448], ["As", 0.8678, 0.1128, 0.0363], ["As", 0.621, 0.8724, 0.0378], ["As", 0.8843, 0.6326, 0.037], ["Ga", 0.9645, 0.2807, 0.0096], ["Ga", 0.2482, 0.0176, 0.0115], ["Ga", 0.03, 0.736, 0.9953], ["Ga", 0.2462, 0.5121, 0.9985], ["Ga", 0.5418, 0.2326, 0.9979], ["Ga", 0.7233, 0.9998, 0.993], ["Ga", 0.4657, 0.7748, 0.0012], ["Ga", 0.7546, 0.4929, 0.0077], ["N", 0.416, 0.7769, 0.9504], ["B", 0.4908, 0.7264, 0.9233], ["B", 0.4551, 0.8621, 0.7354], ["O", 0.0129, 0.6408, 0.4438], ["O", 0.3238, 0.6357, 0.7891], ["O", 0.5747, 0.5312, 0.7702], ["N", 0.0765, 0.9643, 0.4524], ["O", 0.9284, 0.9105, 0.6598], ["B", 0.5127, 0.8406, 0.431], ["B", 0.924, 0.4799, 0.5036], ["B", 0.8691, 0.3012, 0.66], ["O", 0.8084, 0.7568, 0.9125], ["N", 0.4075, 0.8446, 0.7739], ["O", 0.222, 0.0606, 0.8455], ["Si", 0.2624, 0.2494, 0.6403], ["N", 0.6355, 0.6107, 0.4876], ["O", 0.8353, 0.889, 0.7182], ["N", 0.2011, 0.6096, 0.6379], ["O", 0.5404, 0.5627, 0.4265], ["B", 0.9109, 0.7112, 0.4392], ["Si", 0.3801, 0.341, 0.9395], ["O", 0.1271, 0.5595, 0.576], ["O", 0.3723, 0.4263, 0.5526], ["O", 0.236, 0.1075, 0.6389], ["O", 0.4533, 0.4432, 0.7165], ["N", 0.3466, 0.1933, 0.9279], ["B", 0.4099, 0.2251, 0.8941], ["N", 0.9583, 0.3778, 0.6755], ["B", 0.286, 0.116, 0.8178], ["B", 0.1657, 0.0078, 0.5506], ["O", 0.1382, 0.3191, 0.6365], ["B", 0.7228, 0.6526, 0.7007], ["O", 0.0397, 0.7419, 0.6757], ["B", 0.153, 0.6033, 0.9357], ["O", 0.5312, 0.5805, 0.831], ["O", 0.0721, 0.4273, 0.8732], ["B", 0.5756, 0.0556, 0.7332], ["O", 0.8059, 0.6516, 0.4492], ["B", 0.0341, 0.8526, 0.6616], ["N", 0.4076, 0.658, 0.6556], ["O", 0.6643, 0.6665, 0.8728], ["B", 0.6619, 0.8239, 0.6586], ["B", 0.8236, 0.5984, 0.5512], ["O", 0.7396, 0.2553, 0.7998], ["B", 0.8874, 0.1055, 0.7554], ["O", 0.3543, 0.0474, 0.7938], ["O", 0.0031, 0.0897, 0.7473], ["Si", 0.2608, 0.4305, 0.4503], ["N", 0.7976, 0.6786, 0.7316], ["B", 0.6964, 0.7244, 0.9053], ["N", 0.9455, 0.7888, 0.7677], ["O", 0.9176, 0.4201, 0.829], ["B", 0.6074, 0.6583, 0.5733], ["O", 0.4484, 0.7663, 0.7129], ["B", 0.0305, 0.3987, 0.8382], ["B", 0.0119, 0.4544, 0.9048], ["B", 0.1061, 0.0296, 0.4863], ["B", 0.3654, 0.7351, 0.7818], ["O", 0.8915, 0.3831, 0.4104], ["O", 0.2453, 0.6343, 0.9138], ["O", 0.2069, 0.095, 0.9688], ["O", 0.819, 0.1708, 0.7319], ["O", 0.2884, 0.5856, 0.8522], ["O", 0.5604, 0.6417, 0.6077], ["O", 0.721, 0.9275, 0.6631], ["N", 0.453, 0.6573, 0.891], ["B", 0.5401, 0.6597, 0.5095], ["O", 0.6173, 0.8102, 0.4394], ["B", 0.5416, 0.6085, 0.4602], ["O", 0.9206, 0.5815, 0.5737], ["N", 0.5114, 0.3518, 0.9617], ["O", 0.3444, 0.3847, 0.4149], ["O", 0.4518, 0.6641, 0.4818], ["O", 0.3326, 0.9758, 0.9301], ["Si", 0.1415, 0.6406, 0.6808], ["B", 0.5095, 0.7029, 0.6359], ["O", 0.7568, 0.2713, 0.6695], ["Si", 0.5906, 0.4682, 0.7299], ["B", 0.1758, 0.1998, 0.5227], ["O", 0.8681, 0.3805, 0.9797], ["B", 0.8539, 0.8229, 0.9425], ["O", 0.7148, 0.3602, 0.9346], ["O", 0.5968, 0.2977, 0.8455], ["O", 0.3297, 0.8835, 0.8348], ["O", 0.3611, 0.9123, 0.9937], ["B", 0.8359, 0.4959, 0.8141], ["B", 0.1519, 0.8697, 0.6065], ["O", 0.123, 0.8612, 0.796], ["B", 0.2273, 0.3375, 0.8122], ["O", 0.5526, 0.8148, 0.6438], ["O", 0.9642, 0.7891, 0.9537], ["O", 0.8388, 0.0593, 0.788], ["O", 0.6499, 0.5209, 0.9698], ["N", 0.1331, 0.9148, 0.6436], ["B", 0.0236, 0.538, 0.5586], ["B", 0.7589, 0.6104, 0.4831], ["O", 0.6439, 0.0914, 0.8387], ["O", 0.1813, 0.1621, 0.4209], ["B", 0.9343, 0.7054, 0.7993], ["O", 0.9975, 0.735, 0.832], ["N", 0.1315, 0.1531, 0.4874], ["B", 0.8314, 0.3785, 0.9417], ["O", 0.6527, 0.3419, 0.7322], ["N", 0.9007, 0.484, 0.7346], ["O", 0.1378, 0.8697, 0.8605], ["O", 0.6476, 0.5569, 0.7003], ["O", 0.2795, 0.4245, 0.9571], ["B", 0.8558, 0.579, 0.7522], ["N", 0.8932, 0.8207, 0.4207], ["O", 0.1082, 0.3438, 0.8148], ["O", 0.0927, 0.9098, 0.733], ["O", 0.6138, 0.0659, 0.7692], ["B", 0.1348, 0.8639, 0.4494], ["O", 0.0217, 0.4725, 0.5264], ["N", 0.8669, 0.6026, 0.7941], ["B", 0.3675, 0.9315, 0.8017], ["B", 0.1629, 0.0324, 0.6575], ["B", 0.2296, 0.9399, 0.8489], ["O", 0.0836, 0.5316, 0.7016], ["Si", 0.7107, 0.1149, 0.7988], ["B", 0.1532, 0.2168, 0.4531], ["O", 0.7681, 0.2709, 0.4483], ["O", 0.1537, 0.3386, 0.4534], ["O", 0.2571, 0.6897, 0.7047], ["O", 0.7939, 0.9154, 0.9569], ["O", 0.6084, 0.7472, 0.9302], ["N", 0.4166, 0.8876, 0.4157], ["O", 0.7212, 0.7236, 0.6698], ["B", 0.309, 0.3879, 0.523], ["B", 0.1339, 0.6524, 0.4424], ["O", 0.5298, 0.6914, 0.5454], ["O", 0.1819, 0.1267, 0.5531], ["O", 0.5038, 0.9626, 0.7235], ["B", 0.6103, 0.5273, 0.8067], ["O", 0.2944, 0.437, 0.8054], ["B", 0.9756, 0.4646, 0.7052], ["O", 0.1201, 0.961, 0.5179], ["O", 0.9092, 0.401, 0.476], ["O", 0.7243, 0.6415, 0.5674], ["B", 0.8579, 0.7862, 0.7379], ["B", 0.3658, 0.8902, 0.9549], ["O", 0.1986, 0.9381, 0.579], ["B", 0.621, 0.4134, 0.9543], ["B", 0.8539, 0.3532, 0.4455], ["B", 0.0696, 0.024, 0.723], ["O", 0.3685, 0.4941, 0.6135], ["O", 0.1151, 0.071, 0.6912], ["N", 0.8376, 0.5708, 0.512], ["B", 0.2931, 0.0883, 0.9423], ["N", 0.7134, 0.4597, 0.8182], ["O", 0.6065, 0.1335, 0.7063], ["Si", 0.7111, 0.232, 0.7101], ["N", 0.1906, 0.7651, 0.4397], ["O", 0.2028, 0.5552, 0.4393], ["O", 0.9111, 0.3928, 0.9138], ["B", 0.572, 0.1807, 0.8518], ["O", 0.2196, 0.3096, 0.5265], ["N", 0.3361, 0.2901, 0.6784], ["B", 0.828, 0.9056, 0.6804], ["O", 0.41, 0.3486, 0.8935], ["O", 0.4715, 0.1512, 0.871], ["O", 0.3367, 0.434, 0.4882], ["O", 0.1568, 0.6375, 0.9743], ["B", 0.1441, 0.643, 0.6035], ["O", 0.599, 0.1034, 0.4165], ["B", 0.0821, 0.8191, 0.8303], ["B", 0.0507, 0.8557, 0.7649], ["B", 0.3682, 0.7062, 0.6906], ["B", 0.3255, 0.5806, 0.6353], ["B", 0.3064, 0.5472, 0.8176], ["B", 0.3951, 0.3656, 0.6967], ["B", 0.3283, 0.6252, 0.8859], ["B", 0.5506, 0.6321, 0.8652], ["O", 0.0536, 0.5396, 0.9282], ["B", 0.0249, 0.3194, 0.6466], ["O", 0.9332, 0.2518, 0.6302], ["O", 0.115, 0.7576, 0.5961], ["O", 0.2867, 0.2333, 0.8118], ["O", 0.3333, 0.2897, 0.6022], ["B", 0.6859, 0.3358, 0.8221], ["O", 0.6283, 0.1161, 0.9784], ["B", 0.3538, 0.4009, 0.5899]]}, "definitions": "The barrier for holes is the channel's valence edge less the insulator's, and that for electrons is the insulator's conduction edge less the channel's. By our own rule, the glass's valence edge passes over one filled level for every 20 anions, which in oxides usually puts it 0.2 to 0.7 eV under the highest, and with nitrogen can put it further. Its conduction edge passes over up to as many empty levels that are spread over fewer than ten atoms.", "run_times": ["r²SCAN and HSE06 on the channel's crystal in our DFT code (8 atoms): 46 s on 16 vCPUs (Intel Xeon).", "melt, quench and vibrations of the glass with PET-MAD, 6 runs (135 atoms): 2,641 to 3,472 s each on 4 vCPUs (AMD EPYC).", "r²SCAN relaxation of the glass in our DFT code, 6 runs (135 atoms): 165 to 1,477 s each on 16 vCPUs (AMD EPYC, Intel Xeon).", "levels of the glass in our DFT code, once with HSE06 and twice with dielectric-dependent PBE0, 6 runs (135 atoms): 257 to 889 s each on 16 vCPUs (AMD EPYC, Intel Xeon).", "melt and quench of the insulator on the channel with PET-MAD, 10 runs (270 atoms): 627 to 1,609 s each on 16 vCPUs (AMD EPYC, Intel Xeon).", "r²SCAN relaxation of the stack in our DFT code, 10 runs (270 atoms): 295 to 1,028 s each on 16 vCPUs (AMD EPYC, Intel Xeon)."]}